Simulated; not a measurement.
{"formula": "LaZr2Co9", "space_group": "R-3m", "property": "magnetic ground state among collinear orders", "method": {"name": "r²SCAN", "program": "dft", "known_error": "On metals of V to Ni other than oxides and halides in our tests, it told rightly whether a magnet has a net moment or is an antiferromagnet in 82 of 96, made strong magnets' net moments 14% too large on average, and gave moments to 13 of 22 that have no magnetic order. Its competing phases and elements may have used any of our builds. Put on one zero, their energies agreed within 0.13 meV per atom in nine of ten, but about one magnetic run in fifty ended in another state."}, "notes": ["The moments are spins alone, and a site's is that within a sphere whose radius is about 0.4 of its atom's shortest bond.", "A label such as Co1 counts that element's sites, in the structure's order.", "Moments that are too large can reverse the polarisation's sign, as they do in iron.", "r²SCAN puts the magnetic metals Cr, Fe and Co too low in energy beside many of their compounds, so one that has been made can seem unstable, most of all where that element is among its competing phases.", "In our tests r²SCAN made most magnetic metals' net moments too large, a few by over half. A weak moment can be several times too large, and even a large one may not be real."], "caution": "Some of these results are doubtful; see the notes after them.", "structure": {"cell": {"a": 4.996, "c": 23.624}, "sites": [["La", "3a", 0, 0, 0], ["Zr", "6c", 0, 0, 0.142], ["Co", "3b", 0, 0, 0.5], ["Co", "6c", 0, 0, 0.3284], ["Co", "18h", 0.1666, 0.8334, 0.2475]], "relaxed_in": "r²SCAN", "starting_structure": "a calculated one from the Alexandria database"}, "values": {"magnetic_order": "ferromagnetic", "kind_of_order_is_decided_in_this_method": true, "net_moment_μB_per_formula_unit": 11.72, "magnetisation_T": 0.8, "site_moments_μB": {"La": -0.23, "Zr": -0.43, "Co1": 1.86, "Co2": 1.78, "Co3": 1.59}, "spin_polarisation_at_fermi_level_percent": -39, "list_of_orders": [{"order": "parallel spins", "energy_meV_per_magnetic_atom": 0}, {"order": "spins opposed in none of the Co1–Co3 pairs at 2.39 Å, none of the Co2–Co3 pairs at 2.39 Å and all at 2.58 Å", "energy_meV_per_magnetic_atom": 53}, {"order": "spins opposed in half of the Co1–Co3 pairs at 2.39 Å, half of the Co2–Co3 pairs at 2.39 Å and half at 2.58 Å", "energy_meV_per_magnetic_atom": 79}, {"order": "spins opposed in all of the Co1–Co3 pairs at 2.39 Å, all of the Co2–Co3 pairs at 2.39 Å and all at 2.58 Å (1.2 to 1.6 μB on Co)", "energy_meV_per_magnetic_atom": 193}]}, "ground_state": {"method": "r²SCAN", "program": "dft", "energy_above_hull_meV_per_atom": 88}, "notes_on_the_results": {"notes": ["By their coarse meshes of k-points, the list's energies can be several meV off.", "The polarisation is averaged over about 0.1 eV, and is negative since it favours the minority spin.", "The opposed moments on Zr are too small to count in the order's name, and over 0.5 μB they would make it ferrimagnetic.", "This is the lowest state found from 16 collinear starts. The list's distances and energies, per Co, are from rougher runs with fewer k-points, on the structure relaxed from parallel spins. With the two compared states relaxed and with the full k-points, the best other state (spins opposed in half of the Co1–Co3 pairs at 2.39 Å, half of Co2–Co3 at 2.39 Å and half at 2.58 Å) lies 45 meV per Co higher. The list leaves out further states, from +86 up.", "The best other state, which lay at +79 meV per Co in the rougher runs, has relaxed into a structure that differs from the ground state's by a strain of up to 3.9% and shifts of up to 0.22 Å. A start with parallel spins that is relaxed from there reaches no clearly lower form."]}}